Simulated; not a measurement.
{"title": "Next cycle's ligand exchange, on α-cristobalite SiO₂(101) with 4.9 single silanols per nm²: first MgCp₂ binds at O–H and loses Cp as CpH; then H₂O replaces the grafted group's Cp with OH, releasing CpH; and in this step AlMe₃ monomer binds at the grafted group's O–H and loses Me as CH₄", "sort": "next cycle's ligand exchange", "process": "Steps of this sort occur in a precursor's half-cycle of atomic layer deposition. These molecules and this surface are one of many combinations that were calculated for comparison, and need not be a working process.", "equation": "Mg–O–H* + AlMe₃ → Mg–O–AlMe₂* + CH₄", "notation": "A star marks what is bound to the surface. The atoms before a grafted atom count the surface's hydrogens that its ligands have taken, and it may be bonded to more. Cp is cyclopentadienyl and Me is methyl. AlMe₃ arrives as a monomer. Such compounds can form dimers or chains, and the energies leave out what it takes to part those.", "surface": "α-cristobalite SiO₂(101) with 4.9 single silanols per nm², carrying the product of O–H* + MgCp₂ → O–Mg(C₅H₅)* + CpH, and then of O–Mg(C₅H₅)* + H₂O → O–Mg(OH)* + CpH. As first prepared, its Mg atom was bonded to two O and one OH of the face's own", "molecules": ["MgCp₂, bis(cyclopentadienyl)magnesium", "H₂O, water", "AlMe₃, trimethylaluminium (TMA)", "CH₄, methane"], "series": [{"series": "on α-cristobalite SiO₂(101) with 4.9 single silanols per nm²: first MgCp₂ binds at O–H and loses Cp as CpH; then H₂O replaces the grafted group's Cp with OH, releasing CpH; and in this step MMe₃ binds at the grafted group's O–H and loses Me as CH₄", "what_changes": "the central atom M", "here": "Al (monomer)"}, {"series": "on α-cristobalite SiO₂(101) with 4.9 single silanols per nm², at a grafted M–OH: AlMe₃ monomer binds at O–H and loses Me as CH₄", "what_changes": "the hydroxide or amide that is grafted beneath", "here": "Mg(OH)"}], "method": {"slab": "The slab was cut from the bulk crystal, with two sheets of tetrahedra. Its lowest layers are held at the bulk's places, and their cut bonds are capped with H. Its top was annealed with the learned potential PET-MAD-S 1.6, and r²SCAN+rVV10 then chose among several forms. The cell has r²SCAN+rVV10's own lattice constants. For this record DFT relaxed all but the 40 held atoms of the slab's 114 (MgSi₃₂H₁₆O₆₅), in a periodic cell of 12.86 by 12.86 Å at 99° (1.63 nm²) that is 27.5 Å high. Any DFT that went into making the slab beforehand, as for its lattice constants, was done in our DFT code, another plane-wave PAW code.", "dft": "Plane-wave PAW DFT in VASP 6.6.1, with a cutoff of 500 eV, the Γ point alone, Gaussian smearing of 0.01 eV and a dipole correction. Each gas is one molecule in a box, at the same cutoff. The PAW datasets are VASP's Al, C_GW_new, H_GW, Mg, O_GW_new and Si, whose projectors are applied in real space on slabs. Structures were converged on r²SCAN+rVV10's own forces, to 0.03 eV/Å unless a doubt says otherwise, by our optimiser, in which a learned potential only chooses the next point. Each energy is then a single point from a fresh start, with its total moment held at a whole number. Where a closed shell on a slab had orbitals that polarise easily, or a narrow gap, a start with opposed moments was tried too, and a triplet if that won, if the gap was narrow or, in r²SCAN+rVV10, if one atom had filled and empty levels close together. A molecule with a small gap was tried at other total moments. Other methods began from r²SCAN+rVV10's moments, and on a slab kept an open shell's total. The lowest state is given, and that search can miss a lower one. The values in HSE06-D3(BJ), rev-vdW-DF2 and RPBE are such single points on r²SCAN+rVV10's structures, and not those methods' own minima or saddles. RPBE has no dispersion term, so can put a state that dispersion binds, as it does a large adsorbed molecule, far too high. Short launches in RPBE start each run, seed its spins, and print the charges of r²SCAN+rVV10's orbitals, which they then hold still. Their energies and forces, of which VASP can warn, aren't used.", "search": "Paths were searched with the potential PET-MAD (PET-MAD-S 1.6, learned from r²SCAN without spin), with D3(BJ) added. From 2 choices of reacting atoms it relaxed 224 poses with the bonds half made, tried to climb from 32 of them to saddles, and drove the bonds from 20 other starts, and found 52 paths, repeats included. A second learned potential made 171 further searches for saddles and relaxed 200 poses of the adsorbed gas. The path that is given began as the second potential's proposal. 8 of the lowest paths were then tried in DFT. The record gives one that runs downhill from the gas if there is one, and otherwise the lowest, preferring those without side reactions. Each saddle has a negative curvature in DFT, and was followed down on both sides. A lower path, or another reaction altogether, may exist. Any barrier between the gas and the path's start wasn't searched for in DFT.", "zero_point_terms": "They are harmonic, from the vibrations of 18 atoms at and around the reacting bonds, with all the others held. Each is for r²SCAN+rVV10's own states, and needn't suit a method whose value is between others. DFT's are from central differences of 0.03 Å, which soften the turning of an X–H, so that a free H₂'s or HF's reads up to about 200i cm⁻¹. "}, "known_errors": ["This sort of step missed our check against measurements. Against 4 measured apparent activation energies, of silanes with silica's OH and of water with Al–CH₃, with zero-point terms added, r²SCAN+rVV10 was off by 0.27 eV on average (31% of their mean size), and too low in 2. On the same structures the error was 0.26 eV (30%) in HSE06-D3(BJ), 0.28 eV (33%) in rev-vdW-DF2, 0.48 eV (56%) in RPBE. Of 5 differences over 0.3 eV between those cases, r²SCAN+rVV10 had the right sign in 3, and was off by 0.45 eV (55%) on average. One reference was measured in supercritical CO₂, and one is our slope through two measured rates. No barrier of a metal precursor, or on a nitride, was checked. As a rough test of energies, one molecule's ligand exchanges in r²SCAN+rVV10 released this share of a whole cycle's measured heat, which includes the film's condensation: 72% for Al₂O₃. These checks, and any counts of repeated searches, are from calculations in our DFT code, another code. On our DFT code's structures for 81 cases, VASP's barriers and energies differed from that code's by a mean 0.016 eV in r²SCAN+rVV10 (1.4% of their mean size), by 0.009 eV or less in HSE06-D3(BJ) and RPBE (under 1%), and by 0.031 eV in rev-vdW-DF2 (3%). In the 38 quickest of 64 cases that were repeated whole, r²SCAN+rVV10's values differed by a median 0.013 eV (1%). But three of those searches ended with another path or site, and had values up to fourfold, or 1.5 eV, apart.", "In 97 random steps of this kind, searched with one potential, a second search with twice the tries found a path more than 0.1 eV lower, or one with no barrier, in 16, where barriers averaged 0.9 eV. Three slower ones hadn't ended, and neither search can find a mechanism that wasn't among its routes.", "In our DFT code, a finer k-mesh moved barriers and reaction energies by under 0.01 eV on average (under 1%), and by 0.17 eV at most.", "Energies are electronic ones, extrapolated to no smearing, with no zero-point, thermal or entropy terms and no spin–orbit coupling. They hold for this slab and coverage, and the slab's size wasn't varied for this case."], "doubts": ["Some of these results are doubtful; see the notes after them."], "reacting_bonds": {"site_and_mechanism": "at an OH bonded to one Mg, with that group's own hydrogen", "bonds_to_form": ["H114–C116", "Al115–O113"], "bonds_to_break": ["O113–H114", "Al115–C116"]}, "outcome": "One saddle was found on the path.", "values": [{"quantity": "barrier", "definition": "The energy of the saddle less that of the adsorbed complex. The path itself starts 0.05 eV above the latter, and no barrier between those two was calculated.", "eV": {"r²SCAN+rVV10": 1.12, "HSE06-D3(BJ)": 1.19, "rev-vdW-DF2": 1.08, "RPBE": 1.08}, "agreement": "The slab's 3 methods with dispersion span 0.11 eV, or 10% of r²SCAN+rVV10's value.", "zero_point_term_to_add_eV": {"r²SCAN+rVV10": -0.09}}, {"quantity": "saddle's energy from the gas"}, {"quantity": "reverse barrier", "definition": "The energy of the saddle less that of the path's end.", "eV": {"r²SCAN+rVV10": 1.2, "HSE06-D3(BJ)": 1.24, "rev-vdW-DF2": 1.28, "RPBE": 1.35}, "agreement": "The slab's 3 methods with dispersion span 0.08 eV, or 7% of r²SCAN+rVV10's value.", "zero_point_term_to_add_eV": {"r²SCAN+rVV10": -0.06}}, {"quantity": "adsorption energy"}, {"quantity": "reaction energy"}, {"quantity": "reaction energy to the lowest product found"}, {"quantity": "reaction energy before anything leaves"}, {"quantity": "desorption energy of what leaves", "definition": "The energy of the products apart less that of the path's end. It includes the surface's relaxation afterwards, and no barrier to it was searched for.", "eV": {"r²SCAN+rVV10": 0.2, "HSE06-D3(BJ)": 0.19, "rev-vdW-DF2": 0.16, "RPBE": -0.11}, "agreement": "The slab's 3 methods with dispersion agree on the sign, and span 0.04 eV, or 20% of r²SCAN+rVV10's value. RPBE, without dispersion, has the opposite sign to r²SCAN+rVV10.", "zero_point_term_to_add_eV": {"r²SCAN+rVV10": -0.03}}], "rate_constants": {"about": "log₁₀ of rates in s⁻¹ over one saddle at one site, by harmonic transition-state theory. Each takes its method's energies, and r²SCAN+rVV10's quantum vibrations of the atoms that the zero-point terms cover, with those under 50 cm⁻¹ raised to that. The spread is that of the methods with dispersion. It isn't the whole error, since tunnelling, other paths, anharmonic motion and the other atoms' entropy are left out. None is given where a barrier is too low for the theory, or from a molecule that the method binds by under 3kT. They haven't been checked against measurements, and aren't rates of growth or etching.", "tables": [{"of": "From the gas over the saddle. It's for a free site and an ideal gas at 1 Torr, and holds while adsorbed molecules mostly desorb again. None is given where they would mostly fill the site.", "rates": [{"celsius": 300, "log10_per_second": {"r²SCAN+rVV10": null, "HSE06-D3(BJ)": null, "rev-vdW-DF2": 2.5, "RPBE": -3.0}}, {"celsius": 400, "log10_per_second": {"r²SCAN+rVV10": 3.9, "HSE06-D3(BJ)": 3.1, "rev-vdW-DF2": 2.2, "RPBE": -2.5}, "spread_in_decades": 1.7}]}, {"of": "From the adsorbed complex over the saddle. The molecule can desorb instead, so this doesn't rank gases by how readily they react.", "rates": [{"celsius": 100, "log10_per_second": {"r²SCAN+rVV10": -1.1, "HSE06-D3(BJ)": -2.0, "rev-vdW-DF2": -0.5, "RPBE": -0.5}, "spread_in_decades": 1.5}, {"celsius": 200, "log10_per_second": {"r²SCAN+rVV10": 1.9, "HSE06-D3(BJ)": 1.1, "rev-vdW-DF2": 2.3, "RPBE": 2.3}, "spread_in_decades": 1.2}, {"celsius": 300, "log10_per_second": {"r²SCAN+rVV10": 3.8, "HSE06-D3(BJ)": 3.2, "rev-vdW-DF2": 4.2, "RPBE": 4.2}, "spread_in_decades": 1.0}, {"celsius": 400, "log10_per_second": {"r²SCAN+rVV10": 5.2, "HSE06-D3(BJ)": 4.7, "rev-vdW-DF2": 5.5, "RPBE": 5.5}, "spread_in_decades": 0.8}]}, {"of": "Backwards from the path's end over the saddle. The molecule can desorb instead, so this doesn't rank gases by how readily they react.", "rates": [{"celsius": 100, "log10_per_second": {"r²SCAN+rVV10": -4.8, "HSE06-D3(BJ)": -5.3, "rev-vdW-DF2": -5.8, "RPBE": null}, "spread_in_decades": 1.0}, {"celsius": 200, "log10_per_second": {"r²SCAN+rVV10": -1.6, "HSE06-D3(BJ)": -2.1, "rev-vdW-DF2": -2.5, "RPBE": null}, "spread_in_decades": 0.9}, {"celsius": 300, "log10_per_second": {"r²SCAN+rVV10": 0.4, "HSE06-D3(BJ)": 0.1, "rev-vdW-DF2": null, "RPBE": null}}]}]}, "notes": ["In the search for the lowest product the protons around the graft could move. So its bridging O usually keeps an H, with a neighbouring group having lost one instead, and the graft can gain a further bond to the surface. The equation shows neither.", "HSE06-D3(BJ)'s exact exchange is on VASP's coarser grid (PRECFOCK = Fast). "], "states": {"about": "All of these are r²SCAN+rVV10's, unless a key names another method. An atom's number is its place in the cell, and a bonded neighbour is any atom within about 1.3 times the sum of the covalent radii, which at a saddle can be a mere contact. Energies count from the surface before the step, with any arriving gas far away. An imaginary wavenumber is from DFT's curvature along a direction that the optimiser's model gave, so its size is roughly a lower limit. Stiff vibrations are the harmonic ones above 1300 cm⁻¹, of the atoms around the reacting bonds alone. A slab's gap and edges are those of the whole thin slab at its k-points, surface states and underside included, so they aren't the material's own. Where a molecule has no bound empty level, its LUMO is a state of its box. The dipole is the whole cell's, and is positive where its positive end is on top. Bader's charges are from VASP's smooth valence density, in basins that critic2 found, and in tests lay up to 0.23 e from those of our DFT code (about 6% of Si's, and 10% of H's). ", "in_order": [{"state": "the surface before the step", "is": "a minimum", "lengths_Å": {"O113–H114": 0.99}, "stiff_vibrations_per_cm": [1619, 3264, 3834], "bonded_neighbours_Å": {"O113": "H109 0.96, H114 0.99, Mg112 1.99", "H114": "O113 0.99"}, "bader_charges_e": {"O113": -1.37, "H114": 0.69}, "gap_eV": {"r²SCAN+rVV10": 5.73, "HSE06-D3(BJ)": 6.62}, "band_edges_from_the_vacuum_eV": {"r²SCAN+rVV10": {"highest_filled": -7.03, "lowest_empty": -1.3}, "HSE06-D3(BJ)": {"highest_filled": -7.9, "lowest_empty": -1.29}}, "dipole_e_Å": 0.35}, {"state": "the arriving gas", "is": "a molecule of AlC₃H₉", "lengths_Å": {"Al115–C116": 1.95}, "bonded_neighbours_Å": {"Al115": "C120 1.95, C116 1.95, C124 1.95", "C116": "H119 1.09, H118 1.10, H117 1.10, Al115 1.95"}, "bader_charges_e": {"Al115": 2.25, "C116": -0.64}, "homo_lumo_gap_eV": {"r²SCAN+rVV10": 5.73, "HSE06-D3(BJ)": 6.39}}, {"state": "the adsorbed complex", "is": "a minimum off the path, the lowest that was found with the gas whole, which may lie at another site", "energy_eV": -1.56, "lengths_Å": {"Al115–C116": 2.0, "Al115–O113": 1.86, "Al115–H114": 2.35}, "bonded_neighbours_Å": {"O113": "H114 0.96, Al115 1.86, Mg112 1.92", "H114": "O113 0.96", "Al115": "O113 1.86, C120 1.97, C116 2.00, C124 2.03", "C116": "H118 1.10, H117 1.10, H119 1.10, Al115 2.00"}, "bader_charges_e": {"O113": -1.48, "H114": 0.64, "Al115": 2.33, "C116": -0.63, "sum over the atoms from the gas": 0.07}, "gap_eV": {"r²SCAN+rVV10": 4.3, "HSE06-D3(BJ)": 5.07}, "dipole_e_Å": -0.3, "other_bonds_since_the_reactants": "O104–Mg112 and O105–H109 formed, and H109–O113 parted"}, {"state": "the path's start", "is": "a minimum", "energy_eV": -1.51, "lengths_Å": {"H114–C116": 2.91, "Al115–O113": 1.87, "O113–H114": 0.96, "Al115–C116": 1.97}, "other_bonds_since_the_reactants": "O104–Mg112 and O105–H109 formed, and H109–O113 parted"}, {"state": "the saddle", "is": "a saddle", "energy_eV": -0.44, "lengths_Å": {"H114–C116": 1.44, "Al115–O113": 1.79, "O113–H114": 1.24, "Al115–C116": 2.14}, "angles_deg": {"O113–H114–C116": 155, "Al115–C116–H114": 54, "H114–O113–Al115": 68, "C116–Al115–O113": 83}, "imaginary_wavenumber_per_cm": 1294, "bonded_neighbours_Å": {"O113": "H114 1.24, Al115 1.79, Mg112 1.90", "H114": "O113 1.24, Al115 1.75", "Al115": "H114 1.75, O113 1.79, C120 1.97, C124 1.97, C116 2.14", "C116": "H118 1.09, H119 1.09, H117 1.10, Al115 2.14"}, "bader_charges_e": {"O113": -1.5, "H114": 0.43, "Al115": 2.34, "C116": -0.47}, "gap_eV": {"r²SCAN+rVV10": 4.97, "HSE06-D3(BJ)": 5.75}, "dipole_e_Å": 0.13, "other_bonds_since_the_reactants": "O104–Mg112 and O105–H109 formed, and H109–O113 parted"}, {"state": "the path's end", "is": "a minimum", "energy_eV": -1.64, "lengths_Å": {"H114–C116": 1.09, "Al115–O113": 1.69, "O113–H114": 3.06, "Al115–C116": 3.15}, "bonded_neighbours_Å": {"O113": "Al115 1.69, Mg112 1.87", "H114": "C116 1.09", "Al115": "O113 1.69, C124 1.94, C120 1.96", "C116": "H119 1.09, H117 1.09, H118 1.09, H114 1.09"}, "bader_charges_e": {"O113": -1.58, "H114": -0.01, "Al115": 2.31, "C116": -0.03}, "gap_eV": {"r²SCAN+rVV10": 4.98, "HSE06-D3(BJ)": 5.76}, "dipole_e_Å": 0.09, "other_bonds_since_the_reactants": "O104–Mg112 and O105–H109 formed, and O105–Mg112 and H109–O113 parted"}, {"state": "the surface after the step", "is": "a minimum", "lengths_Å": {"Al115–O113": 1.68}, "bonded_neighbours_Å": {"O113": "Al115 1.68, Mg112 1.88", "Al115": "O113 1.68, C124 1.94, C120 1.96"}, "bader_charges_e": {"O113": -1.58, "Al115": 2.3}, "gap_eV": {"r²SCAN+rVV10": 5.01, "HSE06-D3(BJ)": 5.78}, "band_edges_from_the_vacuum_eV": {"r²SCAN+rVV10": {"highest_filled": -6.53, "lowest_empty": -1.53}, "HSE06-D3(BJ)": {"highest_filled": -7.17, "lowest_empty": -1.38}}, "dipole_e_Å": 0.07, "other_bonds_since_the_reactants": "O104–Mg112 and O105–H109 formed, and O105–Mg112 and H109–O113 parted"}, {"state": "the leaving gas", "is": "a molecule of CH₄", "lengths_Å": {"H114–C116": 1.09}, "bonded_neighbours_Å": {"H114": "C116 1.09", "C116": "H118 1.09, H114 1.09, H117 1.09, H119 1.09"}, "bader_charges_e": {"H114": -0.01, "C116": 0.06}, "homo_lumo_gap_eV": {"r²SCAN+rVV10": 9.67, "HSE06-D3(BJ)": 10.15}}]}, "structures": {"about": "Positions in Å of the reacting groups and the atoms that hold them, with the vacuum along +z. The slab is periodic in its plane, so two bonded atoms may be printed a cell apart. The minima and saddles are r²SCAN+rVV10's.", "the path's start": "Mg112 2.61 12.67 14.44; O113 2.93 13.29 16.24; H114 2.35 13.05 16.97; Al115 4.54 14.00 16.88; C116 4.08 14.63 18.69; H117 4.93 15.12 19.19; H118 3.78 13.81 19.36; H119 3.26 15.35 18.69; C120 5.03 15.42 15.56; H121 4.40 16.32 15.62; H122 5.06 15.09 14.51; H123 6.06 15.70 15.84; C124 5.91 12.53 16.86; H125 6.55 12.70 17.74; H126 5.53 11.51 17.01; H127 6.63 12.50 16.03", "the saddle": "Mg112 2.59 12.66 14.44; O113 3.10 13.76 15.91; H114 3.06 14.03 17.12; Al115 4.72 14.10 16.59; C116 3.61 14.41 18.40; H117 4.48 15.01 18.71; H118 3.57 13.53 19.05; H119 2.75 15.05 18.63; C120 5.54 15.71 15.82; H121 4.87 16.59 15.85; H122 5.69 15.44 14.77; H123 6.51 15.98 16.25; C124 5.95 12.58 16.87; H125 6.55 12.73 17.78; H126 5.45 11.61 17.02; H127 6.69 12.47 16.07", "the path's end": "Mg112 2.64 12.61 14.44; O113 2.93 13.96 15.71; H114 1.45 16.48 16.63; Al115 3.84 14.94 16.74; C116 1.93 17.40 16.28; H117 2.39 17.23 15.30; H118 2.67 17.74 16.99; H119 1.16 18.17 16.17; C120 5.24 16.00 15.85; H121 4.78 16.38 14.93; H122 6.09 15.37 15.58; H123 5.60 16.84 16.46; C124 3.59 14.92 18.66; H125 3.89 15.86 19.14; H126 2.54 14.73 18.93; H127 4.18 14.13 19.13"}, "notes_on_the_results": {"doubts": ["As the surface before the step was relaxed, H109–O113 formed, and O104–Mg112 and O105–H109 parted, so it may differ from its description.", "The search met a form of the surface 0.41 eV below the one that it began from, and energies count from the lower. A state that doesn't share that form may be too high by about as much.", "By the adsorbed complex, H109–O113 parted too. The equation doesn't show that, and the energies include it."]}, "run_times": ["search for the lowest product with the learned potential PET-MAD and D3(BJ), 3 runs (125 to 133 atoms): 727 to 857 s each on 16 vCPUs (AMD EPYC).", "first guesses at the step's saddles with the learned potential PET-MAD and D3(BJ), 3 runs (125 to 133 atoms): 562 to 649 s each on 16 vCPUs (AMD EPYC).", "relaxations with a learned potential, and not DFT, 4 runs (114 to 127 atoms): 32 to 51 s each on one shared H100.", "checks of the proposed structures with the learned potential PET-MAD and D3(BJ), 4 runs (125 to 133 atoms): 69 to 390 s each on 8 vCPUs (AMD EPYC, Intel Xeon).", "r²SCAN+rVV10 relaxation in VASP, with the learned potential PET-MAD choosing the steps (112 atoms): 765 s on 16 vCPUs (AMD EPYC).", "r²SCAN+rVV10 single point in VASP, after a rough start in RPBE, 26 runs (112 to 127 atoms): 220 to 919 s each on 32 vCPUs (AMD EPYC, Intel Xeon).", "r²SCAN+rVV10 relaxation of a molecule in VASP, with the learned potential PET-MAD choosing the steps, 6 runs (3 to 21 atoms): 92 to 1,974 s each on 8 vCPUs (AMD EPYC, Intel Xeon).", "r²SCAN+rVV10 single point of a molecule in VASP, after a rough start in RPBE, 5 runs (3 to 21 atoms): 86 to 213 s each on 8 vCPUs (AMD EPYC, Intel Xeon).", "r²SCAN+rVV10 relaxation in VASP, with the learned potential PET-MAD choosing the steps, 22 runs (114 to 127 atoms): 321 to 6,044 s each on 32 vCPUs (AMD EPYC, Intel Xeon).", "search for the step's paths with the learned potential PET-MAD and D3(BJ) (127 atoms): 3,803 s on 16 vCPUs (AMD EPYC).", "searches for saddles and their ends with a learned potential, and not DFT, 3 runs (127 atoms): 45 to 211 s each on one shared H100.", "turning groups about their bonds, with no energies: 3 s on 4 vCPUs (Intel Xeon).", "r²SCAN+rVV10 search for saddles and their ends in VASP, with the learned potential PET-MAD choosing the steps (127 atoms): 10,524 s on 32 vCPUs (AMD EPYC).", "relaxations with the learned potential PET-MAD and D3(BJ) (122 atoms): 226 s on 16 vCPUs (Intel Xeon).", "rev-vdW-DF2 single point in VASP, after a rough start in RPBE, 6 runs (114 to 127 atoms): 229 to 363 s each on 16 vCPUs (AMD EPYC, Intel Xeon).", "RPBE single point in VASP, after a rough start in RPBE, 6 runs (114 to 127 atoms): 185 to 309 s each on 16 vCPUs (AMD EPYC, Intel Xeon).", "HSE06-D3(BJ) single point in VASP, after a rough start in RPBE, 6 runs (114 to 127 atoms): 329 to 591 s each on 32 vCPUs (AMD EPYC, Intel Xeon).", "rev-vdW-DF2 single point of a molecule in VASP, after a rough start in RPBE, 2 runs (5 to 13 atoms): 28 to 67 s each on 8 vCPUs (AMD EPYC).", "RPBE single point of a molecule in VASP, after a rough start in RPBE, 2 runs (5 to 13 atoms): 16 to 40 s each on 8 vCPUs (AMD EPYC).", "HSE06-D3(BJ) single point of a molecule in VASP, after a rough start in RPBE, 2 runs (5 to 13 atoms): 25 to 89 s each on 8 vCPUs (AMD EPYC).", "r²SCAN+rVV10 force constants by finite differences in VASP, 5 runs (114 to 127 atoms): 2,286 to 8,642 s each on 32 vCPUs (Intel Xeon).", "r²SCAN+rVV10 force constants by finite differences in VASP, 2 runs (5 to 13 atoms): 495 to 3,906 s each on 8 vCPUs (AMD EPYC)."]}